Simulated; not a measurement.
{"formula": "Ca3SbP", "space_group": "Pmmn", "property": "electronic permittivity and Born charges", "method": {"name": "HSE06 perturbation theory, with the ions held, on the structure from r²SCAN+rVV10", "program": "dft", "known_error": "In our tests of HSE06 on 19 crystals without moments, the electronic permittivity was typically 2% from the measured one, and at worst 35% too low."}, "notes": ["The indices and the reflectance, at normal incidence, hold well below the gap and above the vibrations, and the polarisability is by Clausius and Mossotti's relation. A single permittivity is a mean over directions, and the single index and the reflectance follow from the mean electronic permittivity. The principal indices are listed lowest first, and the birefringence is their spread.", "Tensors have x along a and y in the plane of a and b, and a Born tensor is that of the atom at its site's listed position, with a row for each direction of the field. An element's sites are numbered in the structure's order.", "The structure's stability wasn't tested in HSE06.", "The values leave out spin–orbit coupling.", "The remaining notes are on the crystal's structure and ground state.", "Without spin–orbit coupling, a narrow gap in r²SCAN+rVV10 of a compound of Sb, Te, Hg or Tl can be too wide as well as too narrow."], "caution": "Some of these results are doubtful; see the notes after them.", "structure": {"origin_choice": 2, "cell": {"a": 4.484, "b": 7.081, "c": 8.998}, "sites": [["Ca", "2a", 0.25, 0.25, 0.0741], ["Ca", "4e", 0.25, 0.0103, 0.6591], ["Sb", "2b", 0.25, 0.75, 0.1515], ["P", "2a", 0.25, 0.25, 0.3947]], "relaxed_in": "r²SCAN+rVV10", "starting_structure": "a calculated one from the Alexandria database"}, "values": {"electronic_permittivity": 7.97, "refractive_index": 2.82, "principal_refractive_indices": [2.786, 2.808, 2.877], "birefringence": 0.091, "reflectance_below_the_gap": 0.227, "electronic_polarisability_Å3_per_formula_unit": 23.8, "electronic_permittivity_tensor": [[7.76, 0, 0], [0, 7.88, 0], [0, 0, 8.28]], "born_charges_e": [{"site": "Ca1", "mean": 1.84, "tensor": [[1.41, 0, 0], [0, 2.29, 0], [0, 0, 1.84]]}, {"site": "Ca2", "mean": 2.26, "tensor": [[2.46, 0, 0], [0, 2.01, 0.28], [0, 0.17, 2.33]]}, {"site": "Sb", "mean": -2.98, "tensor": [[-3.27, 0, 0], [0, -2.89, 0], [0, 0, -2.79]]}, {"site": "P", "mean": -3.39, "tensor": [[-3.04, 0, 0], [0, -3.41, 0], [0, 0, -3.72]]}]}, "ground_state": {"method": "r²SCAN+rVV10", "program": "dft", "energy_above_hull_meV_per_atom": 0, "magnetic_order": "none"}, "notes_on_the_results": {"notes": ["Where the gap without exact exchange is narrow or closed, as it is here, HSE06's electronic permittivity can be far off."]}, "run_times": {"this_property": ["HSE06 single point (10 atoms, 45 k-points): 28 s on 16 vCPUs (Intel Xeon).", "HSE06 DFPT permittivity and Born charges with their ground state (10 atoms, 45 k-points, 360-point k-mesh for the field's response in a reduced basis, 576-point k-mesh for the sum of the electric susceptibility, 12-point k-mesh for the exact exchange in that response): 33 min on 32 vCPUs (Intel Xeon).", "Together these used 18 vCPU-hours."]}}